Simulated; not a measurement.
{"formula": "BaPdN", "space_group": "P4_2/mmc", "property": "Bader charges", "method": {"name": "r²SCAN, with Bader's analysis of the density", "program": "our DFT code", "known_error": "In our tests on over 100 crystals, our DFT code's and VASP's mean charges of an element differed by 0.01 e in the median, and by about 0.3 e at most, in perchlorates, where our DFT code's match a calculation with all the electrons."}, "notes": ["A Bader charge is not an oxidation state: in a salt it's usually smaller, and in an alloy it also counts how the atoms share the space.", "Our own script averages the atoms' charges, and gives any maximum of the density on a bond between two like atoms of a non-metal or metalloid to those atoms.", "Electrons between the atoms, as in an electride, count as an atom's unless the density has a maximum there."], "values": {"mean_charges_e": {"Ba": 1.36, "Pd": -0.08, "N": -1.27}, "mean_basin_volumes_Å3": {"Ba": 24.9, "Pd": 24.5, "N": 13.5}}, "structure": {"cell": {"a": 3.917, "c": 8.208}, "sites": [["Ba", "2e", 0, 0, 0.25], ["Pd", "2b", 0.5, 0.5, 0], ["N", "2c", 0, 0.5, 0]], "relaxed_in": "r²SCAN", "starting_structure": "a calculated one from the Alexandria database"}, "ground_state": {"method": "r²SCAN", "program": "our DFT code", "energy_above_hull_meV_per_atom": 125, "magnetic_order": "none"}, "run_times": {"this_property": ["Our DFT code, r²SCAN single point with Bader charges (6 atoms, 648 k-points): 23 s on 4 vCPUs (Intel Xeon)."]}}